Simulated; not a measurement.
{"formula": "Ba3Ta2Se9", "space_group": "P2_1/c", "property": "relaxed structure and ground state", "method": {"name": "B3LYP", "program": "dft", "in_general": "The crystal is relaxed with density functional theory in a plane-wave PAW code, using B3LYP, a hybrid functional that was fitted to molecules, with a fifth of exact exchange, with spin. DFT starts from a learned potential's guess (PET-MAD or PET-OMat) where that lies near the starting structure, and from the starting structure too where the guess goes far. A few collinear magnetic orders are tried wherever a moment survives, and the relaxation keeps the starting symmetry unless such an order lowers it. All this is at 0 K, for perfectly ordered crystals, without zero-point energy, spin–orbit coupling, a Hubbard U or long-range dispersion forces. Here r²SCAN relaxes each crystal first and searches its magnetic orders. B3LYP then relaxes it again on a coarser k-mesh, and its energy is corrected to the usual mesh by the change that r²SCAN shows between the two. In HSE06, where we tested it, that leaves an error of about 2 meV per atom in an insulator, and up to 20 in a metal. Where both functionals give a crystal no moments and a gap of over 0.15 eV, and r²SCAN shows that the coarser mesh displaces its structure, that is corrected in the same way."}, "structure": {"cell": {"a": 7.784, "b": 13.084, "c": 18.453, "beta": 90.09}, "sites": [["Ba", "4e", 0.2187, 0.0905, 0.0738], ["Ba", "4e", 0.2578, 0.0165, 0.4076], ["Ba", "4e", 0.2146, 0.787, 0.7228], ["Ta", "4e", 0.1963, 0.0789, 0.8447], ["Ta", "4e", 0.2468, 0.0874, 0.6382], ["Se", "4e", 0.0197, 0.0102, 0.2327], ["Se", "4e", 0.0157, 0.6476, 0.572], ["Se", "4e", -0.0211, 0.1983, 0.6237], ["Se", "4e", 0.1553, 0.5685, 0.0751], ["Se", "4e", 0.2087, 0.2369, 0.7446], ["Se", "4e", 0.3441, 0.544, 0.4198], ["Se", "4e", 0.4032, 0.2378, 0.8511], ["Se", "4e", 0.45, 0.4875, 0.229], ["Se", "4e", 0.4338, 0.1647, 0.5509]], "relaxed_in": "B3LYP", "starting_structure": "a measured one from the Crystallography Open Database", "before_relaxation": {"space_group": "P2_1/c", "cell": {"a": 7.358, "b": 12.374, "c": 17.593, "beta": 97.36}, "sites": [["Ba", "4e", 0.2377, 0.0887, 0.084], ["Ba", "4e", 0.2449, 0.0703, 0.4203], ["Ba", "4e", 0.246, 0.7416, 0.7472], ["Ta", "4e", 0.2196, 0.0565, 0.8505], ["Ta", "4e", 0.2747, 0.0656, 0.6539], ["Se", "4e", 0.0017, 0.025, 0.2511], ["Se", "4e", 0.0022, 0.6521, 0.582], ["Se", "4e", 0.0106, 0.1902, 0.6153], ["Se", "4e", 0.2022, 0.5868, 0.0711], ["Se", "4e", 0.256, 0.2295, 0.7588], ["Se", "4e", 0.3127, 0.5838, 0.4398], ["Se", "4e", 0.4675, 0.2045, 0.8821], ["Se", "4e", 0.4916, 0.5177, 0.2596], ["Se", "4e", 0.4952, 0.1578, 0.585]]}}, "values": {"volume_Å3_per_atom": 33.56, "density_g_per_cm3": 5.25, "formation_energy_eV_per_atom": -1.502, "band_gap_eV": 2.87, "least_direct_gap_eV": 2.87, "magnetic_order": "none"}, "measured": ["The calculation began from the structure of COD 4337480 (Chung and Lee, Inorganic Chemistry, 2013, doi:10.1021/ic4013763)."], "notes_on_the_results": {"notes": ["Relaxed Ba₃Ta₂Se₉: space group P2_1/c, 56 atoms in the primitive cell, 33.56 Å³ per atom, 5.25 g/cm³", "Neighbours: Ba1 has 8 Se at 3.33 to 3.88 Å [1 more Se at 4.42 Å]. Ba2 has 8 Se at 3.30 to 3.72 Å [1 more Se at 4.43 Å]. Ba3 has 8 Se (7 at 3.32 to 3.67 and 1 at 4.18 Å) [1 more Se at 4.37 Å]. Ta1 has 6 Se at 2.41 to 3.04 Å. Ta2 has 6 Se (5 at 2.40 to 2.79 and 1 at 3.41 Å) [TaSe₆ octahedron, uneven bonds, angles 66 to 104°]. Se1 has 2 Ta at 2.49 and 3.41 Å and 4 Ba (3 at 3.32 to 3.72 and 1 at 4.18 Å). Se2, Se4 and Se9 have 1 Ta at 2.40 to 2.45 Å and 3 Ba at 3.30 to 3.67 Å. Se3 has 1 Ta at 2.55 Å, 1 Se at 2.90 Å (Ta–Se–Se 61°) and 3 Ba (2 at 3.41 and 1 at 3.46 Å). Se5 has 2 Se at 2.48 and 2.90 Å, 2 Ta at 2.77 and 2.79 Å and 2 Ba at 3.41 and 3.88 Å. Se6 has 1 Ta at 2.41 Å and 2 Ba at 3.46 and 3.48 Å. Se7 has 1 Se at 2.48 Å, 1 Ta at 2.63 Å (Se–Se–Ta 66°) and 2 Ba at 3.34 and 3.56 Å. Se8 has 2 Ta at 2.50 and 3.04 Å (87° apart) and 2 Ba at 3.42 and 3.48 Å. The shortest Ta–Ta distance is 3.83 Å.", "DFT ends in this structure both from the starting structure and from a learned potential's guess. Those two relaxations were in r²SCAN, from whose result B3LYP went on.", "Formation energy: −1.502 eV per atom, from bcc Ba (space group Im-3m), bcc Ta (space group Im-3m) and trigonal Se (space group P3_121).", "Magnetism: no moments.", "r²SCAN had relaxed the crystal to 29.36 Å³ per atom.", "Band gap (B3LYP): 2.87 eV, direct, at Γ. On this structure r²SCAN's gap is 1.99 eV, and direct."]}, "run_times": {"this_calculation": ["The learned potential PET-MAD, first guess at the structure, which DFT may not use (56 atoms): 14 s on 4 vCPUs (AMD EPYC).", "r²SCAN single point, 3 runs (56 atoms): from 20 s (2 k-points) to 5.2 min (30 k-points) on 4 vCPUs, summing to 7.4 min.", "r²SCAN single point, 2 runs (56 atoms): 29 s (6 k-points, spin-polarised) and 1.9 min (24 k-points) on 16 vCPUs.", "r²SCAN relaxation (56 atoms, 6 k-points, 10 steps): 67 s on 16 vCPUs (Intel Xeon).", "r²SCAN relaxation (56 atoms, 4 k-points, 8 steps): 92 s on 4 vCPUs (AMD EPYC 9R45).", "B3LYP relaxation, 2 runs (56 atoms, 2 k-points): 1.9 min (2 steps) and 6.2 min (16 steps) on 32 vCPUs (AMD EPYC).", "r²SCAN single point with band energies, 2 runs (56 atoms, 6 k-points): 23 s (bands at 5 k-points) and 88 s (bands at 32 k-points) on 16 vCPUs (AMD EPYC).", "B3LYP single point (56 atoms, 4 k-points): 2.1 min on 32 vCPUs (Intel Xeon).", "Together these used 7.5 vCPU-hours."]}}